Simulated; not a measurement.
{"formula": "Gd2US5", "space_group": "Pnma", "property": "surface energy and band edges", "of": {"face": "(1 1 0)", "termination": "S, with 2 S at 0.18 Å beneath it as cut"}, "method": {"name": "r²SCAN on a slab", "program": "dft", "known_error": "Magnets with a gap are untested, and on ten faces of other crystals ionisation energies were on average 0.8 eV too low in r²SCAN and 0.4 eV off in HSE06, and up to 1.7 and 1.1 too low."}, "notes": ["The slab was started in the crystal's magnetic order, and no other was tried at the face.", "Its f electrons can settle in other orbitals than the crystal's, which isn't checked directly. In our tests that moved a metal's surface energy by about 0.1 J/m², and made an oxide's far too high.", "The moments are sizes, for each element's outermost atoms, however deep those lie. Each is within a sphere whose radius is about 0.4 of its atom's shortest bond, so a change in that bond at the face changes the value by that alone.", "The cut breaks 11.3 Gd–S (2.87 to 3.07 Å) and 3.8 U–S (2.65 to 2.75 Å) bonds per nm², for the two new faces together.", "The slab's atoms weren't shaken in DFT, so any distortion that orders the orbitals at the face may have been missed. In our tests with a U on six faces whose ions have a choice of orbitals, shaking lowered two surface energies, by 12 and 23%.", "The slab is bare and stoichiometric. A learned potential (PET-OMat, with Tb for Gd) chose its cut and starting positions, from which r²SCAN relaxed it, with its middle held. A reconstruction may have been missed.", "The remaining notes are on the crystal's structure and ground state.", "A partly filled 5f shell has several states in r²SCAN, and a calculation can end in one that is up to 0.1 eV per atom above the lowest, with another gap and another ranking of the magnetic orders.", "The ground state's moments on uranium are the spins alone, without the orbital moments that spin–orbit coupling brings. The real moments on uranium, and their order, may be quite different, or they may vanish.", "r²SCAN puts the filled 5f levels of uranium too high and the empty ones too low, so the real gap may be much wider than r²SCAN's.", "With spin–orbit coupling a gap in r²SCAN is usually too narrow, so it needn't be nearer the real one than the gap without.", "r²SCAN can choose the wrong magnetic order, or give one to a crystal that really has none."], "caution": "Some of these results are doubtful; see the notes after them.", "structure": {"cell": {"a": 11.763, "b": 8.013, "c": 7.449}, "sites": [["Gd", "8d", 0.1784, 0.0011, 0.0153], ["U", "4c", 0.489, 0.25, 0.0768], ["S", "4c", 0.2164, 0.25, 0.2973], ["S", "4c", 0.3149, 0.25, 0.8264], ["S", "4c", 0.4996, 0.25, 0.4604], ["S", "8d", 0.0998, 0.0436, 0.6601]], "relaxed_in": "r²SCAN", "starting_structure": "a calculated one from the Materials Project", "slab": {"atoms": 96, "thickness_A": 19.9, "surface_cell": {"a": 7.45, "b": 14.23, "gamma": 90.0}}}, "values": {"surface_energy_J_per_m2": 0.69, "ionisation_energy_eV": 4.75, "electron_affinity_eV": 4.5, "gap_at_face_eV": 0.25, "tensile_surface_stress_averaged_over_directions_N_per_m": 0.7, "outer_atoms_move_out_from_slab_middle_A": {"S": -0.17}, "moment_within_spheres_of_topmost_atoms_μB": {"Gd": 6.96, "U": 1.9}, "their_moment_within_spheres_in_the_crystal_μB": {"Gd": 6.99, "U": 1.85}}, "ground_state": {"method": "r²SCAN", "program": "dft", "energy_above_hull_meV_per_atom": 0, "magnetic_order": "ferrimagnetic", "kind_of_order_is_decided_in_this_method": false}, "notes_on_the_results": {"notes": ["A calculation of the band edges in HSE06 failed.", "The values leave out spin–orbit coupling, which takes the crystal's gap from 0.25 to 0.00 eV, and can move both band edges. If it inverts the bands, the real face may have states that cross the gap.", "The remaining notes are on the crystal's structure and ground state.", "The magnetic order is undecided, since the lowest states are too close to rank with confidence.", "The gap depends on the order: in r²SCAN and on the same k-points, another state, with opposed spins and no net moment, has a gap that is 0.13 eV wider."]}, "run_times": {"this_property": ["The learned potential PET-OMat, first guess at the structure, which DFT may not use (32 atoms): 9 s on 4 vCPUs (AMD EPYC).", "The learned potential PET-OMat, screening and relaxations of candidate slabs, 4 runs: from 69 s (at most 96 atoms, 1 face) to 7.8 min (at most 96 atoms, 13 faces) on 16 vCPUs (AMD EPYC), summing to 13 min.", "r²SCAN relaxation in a fixed cell, 8 runs (spin-polarised, cell with vacuum): from 4.8 min (32 atoms, 9 k-points, 7 steps) to 27 min (96 atoms, 6 k-points, 6 steps) on 16 vCPUs, summing to 93 min.", "r²SCAN single point, 14 runs (spin-polarised): from 68 s (32 atoms, 60 k-points) to 14 min (64 atoms, 16 k-points, cell with vacuum) on 16 vCPUs (Intel Xeon), summing to 81 min.", "r²SCAN single point with band energies, 6 runs (spin-polarised): from 55 s (32 atoms, 18 k-points, bands at 1 k-point) to 23 min (96 atoms, 8 k-points, bands at 17 k-points, cell with vacuum) on 16 vCPUs (Intel Xeon), summing to 67 min.", "HSE06 single point, 2 runs (32 atoms, 18 k-points, spin-polarised): 23 to 27 min each on 32 vCPUs (Intel Xeon).", "PBEsol+U single point, 2 runs (32 atoms, 4 k-points, spin-polarised): 1.7 to 3.0 min each on 4 vCPUs (AMD EPYC).", "PBEsol+U search for the lowest filling of the orbitals (32 atoms, 4 k-points, spin-polarised, light settings): 6.3 min on 4 vCPUs (AMD EPYC).", "HSE06 single point, with its SCF unconverged, 4 runs (64 atoms, spin-polarised, cell with vacuum): from 45 min (4 k-points) to 84 min (6 k-points) on 32 vCPUs (Intel Xeon), summing to 3.9 h.", "HSE06 single point, with its SCF unconverged, 2 runs (32 atoms, 6 k-points, spin-polarised, cell with vacuum): 11 to 14 min each on 16 vCPUs (Intel Xeon).", "Together these used 227 vCPU-hours.", "These runs were for 4 cuts of its faces together."]}}